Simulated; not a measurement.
{"formula": "MgMoFe4", "space_group": "F-43m", "property": "band gap", "method": {"name": "HSE06, without phonons or spin–orbit coupling", "program": "dft", "known_error": "In our tests HSE06 closed several narrow gaps, of up to 0.3 eV, and an optical one of 0.75 eV. A zero can also be false where the real crystal has a lower symmetry."}, "notes": ["The remaining notes are on the crystal's structure and ground state.", "r²SCAN puts the magnetic metals Cr, Fe and Co too low in energy beside many of their compounds, so one that has been made can seem unstable, most of all where that element is among its competing phases.", "r²SCAN can give a metal moments that are too large, or that the real one lacks, and can choose the wrong order."], "structure": {"cell": {"a": 6.827}, "sites": [["Mg", "4a", 0, 0, 0], ["Mo", "4c", 0.25, 0.25, 0.25], ["Fe", "16e", 0.6256, 0.6256, 0.6256]], "relaxed_in": "r²SCAN", "starting_structure": "a calculated one from the Alexandria database"}, "values": {"band_gap_eV": 0.0}, "ground_state": {"method": "r²SCAN", "program": "dft", "energy_above_hull_meV_per_atom": 178, "band_gap_eV": 0.0, "magnetic_order": "ferrimagnetic"}, "notes_on_the_results": {"notes": ["Neither spin has a gap at the Fermi level in HSE06."]}, "run_times": {"this_property": ["HSE06 single point with band energies (6 atoms, 6×6×6 k-mesh, bands at 8 k-points, spin-polarised): 48 s on 16 vCPUs (AMD EPYC).", "HSE06 single point (6 atoms, 6×6×6 k-mesh, spin-polarised): 29 s on 16 vCPUs (AMD EPYC).", "Together these used 21 vCPU-minutes."]}}